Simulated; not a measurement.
{"step": "SiCl3N(CH3)2* → SiCl2N(CH3)2* + Cl*", "face": "Mo₅Si₃(110)", "about": "Part of a network of reactions for the thermal atomic layer deposition of Mo5Si3 on itself. The slab was cut from the crystal at rev-vdW-DF2's lattice (a = 9.661, c = 4.905 Å), and is 6.8 Å thick, with its lowest 39% of atoms held and Si outermost. In rev-vdW-DF2 it had the lowest surface energy of 18 endings of 3 low-index faces that aren't polar, each in its smallest cell, at chemical potentials midway between those of the film's equilibria with its two neighbouring solids. In rev-vdW-DF2's tests of this slab with Cl, CO and an adatom, a finer k-mesh than the energies' moved an energy of adsorption by up to 0.01 eV (0.7%), a wider cell (where the site was the same) by 0.010 eV (0.5%), and more held layers by 0.11 eV (5.8%), where the percentages are of those energies' mean size.", "method": "Plane-wave PAW DFT in our DFT code. rev-vdW-DF2 made the structures and vibrations, from starts that learned potentials proposed, and r²SCAN+rVV10, optB88-vdW and RPBE are single points on those structures. optB88-vdW is close kin to rev-vdW-DF2, so their agreement shows little, and RPBE has no dispersion, so it binds large fragments too weakly. A star marks what is adsorbed. Each fragment is alone in its cell on a clean face, where a film that grows is crowded and rough. Energies are electronic, with no zero-point energy unless they say so. The slab is Mo30Si24, with its lowest 21 atoms held, in a cell of 1.01 nm² by 25 Å, with a dipole correction. Its k-mesh is 2×2 shifted for structures and 3×3 for energies, which are extrapolated from a Gaussian smearing of 0.2 eV. Each energy had a search for lower electronic states. rev-vdW-DF2's also tested for a magnet, and the other methods have spin only where it found one. Wavenumbers are with the slab held still, so by the reduced mass the stretch of a bond to one of its atoms is too low, by up to about half where that atom is much the lighter. Reactants and products are each at their lowest found, and apart, from runs that aren't among those timed here. For a metal complex that any cycle doses, a whole silane, H2, O2, O3 and N2O, that is only among the forms in which it lands from the gas. Free molecules and solids were relaxed in rev-vdW-DF2 too, in cells and meshes of their own, and each method has one cutoff for them and the slab. Atoms count as bonded within 1.22 times the sum of their covalent radii plus 0.1 Å, and hollows of different stacking aren't told apart.", "search": "The learned potential PET-MAD began 18 scans and 40 guesses with the bonds half made, and refined the lowest, which it also tried at 24 other places. Another learned potential climbed from 32 copies of the lowest tops. DFT tried 4 of the lowest paths, and a lower one may exist. Moves between sites and conformers are taken to be faster than the step. One calculator jumped between all these structures, which is the likely cause of any warning on its trajectory's energy.", "known_errors": ["Against 15 barriers of small molecules on Ru, Rh, Ir and NiAl, derived from measurements (three are those of functionals that match molecular beams, one of them RPBE), the mean absolute error was 0.41 eV (46% of the mean size) in rev-vdW-DF2, 0.50 (55%) in r²SCAN+rVV10, 0.35 (39%) in optB88-vdW and 0.16 (18%) in RPBE. On average rev-vdW-DF2 put the 7 from the gas 0.56 eV (77%) too low, the 5 splittings on the surface 0.29 eV (31%) too low and the 3 recombinations 0.28 eV (22%) too high. In rev-vdW-DF2, 29 differences between them of over 0.2 eV (0.87 on average) were 58% off, and 86% had the right sign. So rev-vdW-DF2 missed our pass mark (0.2 eV and 25%, with differences under 50% off and 85% right in sign). RPBE met it. Trends between faces are barely tested. No measured case had a halogen, a precursor or a large ligand, or was on Mo or a silicide.", "A random 162 steps were searched again on PET-MAD alone, about three times as hard and from another seed. In rev-vdW-DF2 its top was over 0.1 eV lower (about 14% of a typical barrier) in 24, and that much higher in 11. Only 10 of the lower ones were converged saddles that lead to the products, and those were at most 0.5 eV lower.", "As a test of the program alone, VASP made r²SCAN+rVV10 single points on the same structures for 1099 steps of smaller fragments without spin. Its barriers differed from our DFT code's by a mean 0.004 eV (0.6% of their mean size), and by at most 0.03."], "outcome": "The top is a saddle that was converged on DFT's forces, with a negative curvature along its mode. DFT relaxations from its two sides gave the structures before and after it. Those could stop at 0.05 eV/Å, so either may be a shelf and no true minimum. The saddle's mode hardly changes the reacting Si–Cl distance, so it's mainly another motion, such as a turn, a slide or an approach to the slab.", "top_above_the_reactants_eV": {"rev-vdW-DF2": 0.44, "r²SCAN+rVV10": 0.51, "optB88-vdW": 0.53, "RPBE": 0.87, "range": "0.43 eV, 73% of their mean size (0.09 eV without RPBE)"}, "top_above_the_free_molecule_eV": {"rev-vdW-DF2": -0.15, "r²SCAN+rVV10": -0.11, "optB88-vdW": -0.19, "RPBE": 1.19, "range": "1.38 eV, 337% of their mean size (0.08 eV without RPBE)", "signs": "differ, but only by RPBE's"}, "reaction_energy_eV": {"rev-vdW-DF2": -1.64, "r²SCAN+rVV10": -1.61, "optB88-vdW": -1.56, "RPBE": -0.76, "range": "0.88 eV, 63% of their mean size (0.08 eV without RPBE)", "signs": "agree"}, "rates": {"about": "By transition-state theory, at kT/h over the highest in free energy of the top and the two sides, with no tunnelling, diffusion or count of equivalent paths. Where two fragments meet, a constant is per site, and is to be multiplied by both coverages. The adsorbate's atoms vibrate harmonically on a rigid slab, with imaginary modes and those under 50 cm⁻¹ raised to that, which understates the entropy of what is loosely bound.", "°C": [200, 300, 400], "forward": {"rev-vdW-DF2_zero_point_change_to_the_top_eV": -0.01, "rev-vdW-DF2_prefactor_over_the_top_at_300_°C_per_s": "4.0e+11", "log10_rate_constant_per_s": {"rev-vdW-DF2": [7.0, 7.8, 8.4], "r²SCAN+rVV10": [6.3, 7.2, 7.9], "optB88-vdW": [6.1, 7.0, 7.7], "RPBE": [2.5, 4.1, 5.2], "range": [4.5, 3.7, 3.2], "range_without_RPBE": [0.9, 0.8, 0.7]}}, "backward": {"rev-vdW-DF2_zero_point_change_to_the_top_eV": -0.02, "rev-vdW-DF2_prefactor_over_the_top_at_300_°C_per_s": "2.5e+13", "log10_rate_constant_per_s": {"rev-vdW-DF2": [-8.6, -4.7, -2.0], "r²SCAN+rVV10": [-9.0, -5.0, -2.2], "optB88-vdW": [-8.7, -4.8, -2.0], "RPBE": [-3.7, -0.7, 1.4], "range": [5.3, 4.3, 3.6], "range_without_RPBE": [0.4, 0.3, 0.2]}}, "from_the_gas": {"about": "Of an ideal gas that is trapped at every collision, and then either leaves or takes this step, on 15 sites a nm².", "collisions_per_site_and_s_at_10_Pa": [6000.0, 5500.0, 5100.0], "log10_chance_per_collision": {"rev-vdW-DF2": [-4.9, -5.0, -5.0], "r²SCAN+rVV10": [-5.2, -5.3, -5.3], "optB88-vdW": [-4.3, -4.5, -4.6], "RPBE": [-19.1, -16.7, -15.0], "range": [14.8, 12.2, 10.4], "range_without_RPBE": [0.9, 0.8, 0.7]}}}, "in_rev-vdW-DF2": {"apart": {"SiCl3N(CH3)2*": "no bond to the slab", "SiCl2N(CH3)2*": "N to 1 Mo; Si to 2 Mo", "Cl*": "Cl to 2 Mo"}, "along_the_path": {"before": {"eV_against_the_top_on_the_structures_mesh": -0.4, "parting_Si10–Cl12_Å": 2.05, "bonded": "no bond to the slab"}, "top": {"eV_against_the_top_on_the_structures_mesh": 0.0, "parting_Si10–Cl12_Å": 2.15, "bonded": "Cl to 1 Mo"}, "after": {"eV_against_the_top_on_the_structures_mesh": -1.71, "parting_Si10–Cl12_Å": 3.96, "bonded": "N to 1 Si; Si to 1 Si; Cl to 2 Mo"}}, "at_the_top": {"bonds_to_the_slab_Å": {"Cl12–Mo(s)": [2.61]}, "own_bonds_Å": {"C1–N5": 1.48, "N5–C6": 1.48, "N5–Si10": 1.78, "Si10–Cl11": 2.09, "Si10–Cl12": 2.15, "Si10–Cl13": 2.06}, "bader_charge_e": -0.13, "bader_charges_e": {"C1": 0.29, "N5": -1.41, "C6": 0.29, "Si10": 2.72, "Cl11": -0.73, "Cl12": -0.73, "Cl13": -0.73}, "work_function_eV": {"clean": 4.92, "with_it": 4.31}, "d_band_centre_of_the_bonded_atoms_when_clean_eV": -0.32, "largest_move_of_a_slab_atom_Å": 0.14, "wavenumbers_cm-1": "96i 37 41 47 66 90 120 139 169 191 213 222 242 283 298 300 359 409 473 539 630 897 1016 1068 1107 1121 1219 1386 1410 1418 1429 1435 1447 2909 2924 2972 2987 3014 3030", "structure_Å": "C1 0.00 0.00 3.09; H2 0.17 0.14 4.17; H3 -0.95 -0.53 2.94; H4 -0.07 0.98 2.60; N5 1.12 -0.75 2.47; C6 2.38 0.01 2.62; H7 2.27 0.98 2.11; H8 2.61 0.18 3.69; H9 3.21 -0.54 2.15; Si10 1.20 -2.48 2.85; Cl11 0.16 -2.71 4.65; Cl12 -0.16 -3.63 1.65; Cl13 3.03 -3.26 3.37; Mo(s) 0.24 -3.11 -0.88"}}, "notes": ["SiCl3N(CH3)2* is taken as it lands from the gas, with no full bond from its Si to the slab. A form with one may be much lower, and may be the one in which it lands on another face.", "In RPBE the reactant lies above the free molecule at this structure, so that method's rates here mean little."], "run_times": ["a search for a fragment's poses with the learned potential PET-MAD (67 atoms): 861 s on 16 vCPUs (Intel Xeon).", "a search for a step's saddles with the learned potential PET-MAD (67 atoms): 2,051 s on 16 vCPUs (Intel Xeon).", "rev-vdW-DF2 search for a saddle and its ends in our DFT code, with the learned potential PET-MAD choosing the steps, 2 runs (67 atoms): 623 to 1,364 s each on 16 vCPUs (AMD EPYC, Intel Xeon).", "rev-vdW-DF2 relaxation of a slab in our DFT code (54 atoms): 20 s on 16 vCPUs (AMD EPYC).", "rev-vdW-DF2 single point on a slab in our DFT code, with a search for lower electronic states, 3 runs (54 to 67 atoms): 17 to 347 s each on 16 vCPUs (AMD EPYC, Intel Xeon).", "r²SCAN+rVV10 single point on a slab in our DFT code, with a search for lower electronic states, 2 runs (54 to 67 atoms): 51 to 138 s each on 16 vCPUs (AMD EPYC).", "optB88-vdW single point on a slab in our DFT code, with a search for lower electronic states, 2 runs (54 to 67 atoms): 41 s each on 16 vCPUs (Intel Xeon).", "RPBE single point on a slab in our DFT code, with a search for lower electronic states, 2 runs (54 to 67 atoms): 34 to 41 s each on 16 vCPUs (AMD EPYC, Intel Xeon).", "searches for saddles and their ends with a learned potential, and not DFT (67 atoms): 24 s on one shared H100.", "rev-vdW-DF2 force constants of an adsorbate by finite differences in our DFT code, 3 runs (67 atoms): 209 to 435 s each on 16 vCPUs (AMD EPYC)."]}